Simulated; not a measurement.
{"formula": "Cs2SeS2", "space_group": "Cmc2_1", "property": "band gap", "method": {"name": "HSE06, without phonons or spin–orbit coupling, but for the values that name the coupling", "program": "dft", "known_error": "In our tests on 150 semiconductors to which it gave 1 to 4 eV, HSE06 missed the measured gap by 0.3 eV on average, and was up to about 1 eV too narrow in ionic ones."}, "notes": ["HSE06's band edges were sought on its k-mesh, at points where the ground state's bands lie at or near their edges, and where its own levels pointed to a narrower gap. So a place that symmetry doesn't fix is usually taken from those bands, and is only rough.", "Coordinates of k are in the reciprocal axes of the conventional cell."], "values": {"band_gap_eV": 2.15, "gap_type": "indirect, but nearly direct", "valence_top_at": "near k = (0.25, 1, 0)", "conduction_bottom_at": "zone-boundary point k = (0, 1, 0)", "least_direct_gap_eV": 2.16, "least_direct_gap_at": "zone-boundary point k = (0, 1, 0)", "band_gap_with_spin_orbit_eV": 2.15}, "structure": {"cell": {"a": 7.65, "b": 11.099, "c": 8.014}, "sites": [["Cs", "4a", 0, 0.0693, 0], ["Cs", "4a", 0, 0.4001, 0.2119], ["Se", "4a", 0, 0.2863, 0.6759], ["S", "8b", 0.2296, 0.3333, 0.8354]], "relaxed_in": "r²SCAN+rVV10", "starting_structure": "a calculated one, made by putting other elements into a structure from the Materials Project or the Crystallography Open Database and relaxing it with the learned potential PET-OMat"}, "ground_state": {"method": "r²SCAN+rVV10", "program": "dft", "energy_above_hull_meV_per_atom": 0, "band_gap_eV": 1.41, "magnetic_order": "none"}, "notes_on_the_results": {"notes": ["At their nearest, the two edges' k-points lie 0.21 Å⁻¹ apart.", "Spin–orbit coupling doesn't change the gap in r²SCAN on this structure, and so is taken not to change HSE06's."]}, "run_times": {"this_property": ["HSE06 single point with band energies (10 atoms, 48 k-points, bands at 4 k-points): 11 s on 16 vCPUs (AMD EPYC).", "r²SCAN single point, 2 runs (10 atoms): 6 s (36 k-points) and 12 s (128 k-points) on 4 vCPUs (AMD EPYC).", "r²SCAN single point with band energies, 2 runs (10 atoms, 36 k-points): 13 s (bands at 13 k-points) and 38 s (bands at 60 k-points) on 4 vCPUs (Intel Xeon).", "r²SCAN+SOC single point with band energies (10 atoms, 36 k-points, with a search for the band edges over many further k-points): 30 s on 16 vCPUs (Intel Xeon).", "Together these used 16 vCPU-minutes.", "Of these, the runs added for a study of the band edges with spin–orbit coupling (methods run: r²SCAN, r²SCAN+SOC) used 13 vCPU-minutes.", "A calculation may also rest on runs that weren't added for it."]}}